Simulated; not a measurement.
{"formula": "C3H5Cl3MnN2", "space_group": "C2/c", "property": "band gap and magnetic moments under pressure", "method": {"name": "r²SCAN+rVV10, from cells of slightly less and more volume with the shape and atoms relaxed, at 0 K", "program": "dft", "known_error": "In our tests of r²SCAN on nine mostly stiff crystals without moments, the gap's dE/d ln V was on average 1.0 eV from the measured one and its dE/dP 7 meV per GPa, though a soft crystal's error per GPa can be many times that, and those tests say nothing of a magnet's slopes."}, "notes": ["Its molecules, chains or layers are only weakly bound to one another, so the modulus, and any slope per GPa, is rough.", "The remaining notes are on the crystal's structure and ground state.", "Without a U, the gap in r²SCAN+rVV10 of a compound with moments on an open d shell can be several times too narrow.", "r²SCAN+rVV10 can choose the wrong magnetic order, or give one to a crystal that really has none."], "structure": {"cell": {"a": 22.297, "b": 3.705, "c": 20.699, "beta": 121.42}, "sites": [["Mn", "8f", 0.2063, 0.0356, 0.2965], ["C", "8f", 0.0155, 0.3941, 0.4281], ["C", "8f", 0.0835, 0.3112, 0.4858], ["C", "8f", 0.1271, 0.434, 0.461], ["N", "8f", 0.0193, 0.4424, 0.8728], ["N", "8f", 0.0866, 0.4186, 0.8928], ["H", "8f", 0.0201, 0.3345, 0.6781], ["H", "8f", 0.0353, 0.3485, 0.0787], ["H", "8f", 0.1005, 0.1796, 0.539], ["H", "8f", 0.0988, 0.3033, 0.8555], ["H", "8f", 0.1833, 0.4254, 0.4871], ["Cl", "8f", 0.0852, 0.0253, 0.2661], ["Cl", "8f", 0.1745, 0.4677, 0.6934], ["Cl", "8f", 0.2418, 0.4629, 0.8903]], "relaxed_in": "r²SCAN+rVV10", "starting_structure": "a measured one from the Crystallography Open Database"}, "values": {"gap_slope_with_pressure_meV_per_GPa": -77.4, "gap_slope_with_log_volume_eV": 1.38, "least_direct_gap_slope_with_log_volume_eV": 1.28, "log_moment_slope_with_log_volume": 0.03, "hydrostatic_bulk_modulus_GPa": 17.9}, "ground_state": {"method": "r²SCAN+rVV10", "program": "dft", "energy_above_hull_meV_per_atom": 192, "band_gap_eV": 3.06, "magnetic_order": "antiferromagnetic"}, "notes_on_the_results": {"notes": ["With 2% less and more volume (steps of 0.02 in ln V), and the shape and atoms relaxed, in the same magnetic order, the pressure changes by +0.38 and −0.33 GPa, which is a bulk modulus of 17.9 GPa. Each 1% of volume changes a by 0.33%, b by 0.28% and c by 0.49%, and the angles too.", "The r²SCAN+rVV10 gap changes by −29 meV when squeezed and by +26 meV when stretched, so dE/d ln V is 1.38 eV and dE/dP is −77.4 meV per GPa.", "The least direct gap changes by −27 meV when squeezed and by +24 meV when stretched, so its dE/d ln V is 1.28 eV and its dE/dP is −71.4 meV per GPa.", "The integral of the spin density's size, which is 0.35 μB per atom, changes by −0.06% when squeezed and by +0.05% when stretched, so d ln m/d ln V is 0.03."]}, "run_times": {"this_property": ["r²SCAN+rVV10 relaxation in a fixed cell, 11 runs (112 atoms, 30 k-points, spin-polarised): from 3.1 min (5 steps) to 16 min (7 steps) on 16 vCPUs, summing to 79 min.", "r²SCAN+rVV10 single point with band energies, 3 runs (112 atoms, 30 k-points, bands at 21 k-points, spin-polarised): 2.3 to 4.0 min each on 16 vCPUs (Intel Xeon), summing to 8.9 min.", "Together these used 23 vCPU-hours."]}}